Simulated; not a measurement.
{"title": "The binding of In–Pd pairs in Cu", "host": {"structure": "face-centred cubic", "space_group": "Fm-3m (225)", "sites_in_the_supercell": 108, "its_shortest_side_Å": 10.7}, "method": "Plane-wave PAW DFT in VASP 6.6.1, at 0 K and with no zero-point energy, in one periodic supercell of the ideal crystal. The learned potential PET-MAD proposed starts, and r²SCAN relaxed them. PBEsol and RPBE are single points on those structures, scaled to each one's own volume, and might themselves prefer others. All three share r²SCAN's corrections for a denser k-mesh and for elastic images. Relaxations were at a fixed lattice, at 420 eV on a 2×2×2 shifted mesh. The pairs' began shaken, and any symmetry that they nearly ended with was then made exact. The guests' values are from final single points at 500 eV, on a 4×4×4 shifted mesh, with Gaussian smearing of 0.2 eV extrapolated to none. The denser mesh is 6×6×6 shifted, with r²SCAN's density held, so VASP warns of its stress and forces, which aren't used. The potential relaxed 16 placings of the pair, and r²SCAN 3 of those: the nearest few, and the potential's lowest. So a lower form, or a bound one further apart, can have been missed. No run with a guest had spin.", "definitions": "A binding energy is the total energy of the two lone guests' cells, less that of the pair's cell and the perfect one, so it's positive where they attract. It's corrected for each cell's elastic energy with its periodic images, by point dipoles in an anisotropic continuum, from r²SCAN's stresses and stiffness in all three methods. Each guest is on the site that r²SCAN found lowest for it alone, of those listed as tried, and may shift in a pair. Only the lowest place of each sort is given, and another, such as a second kind of void, can lie within 0.03 eV. The host lacks only the atoms that the guests replace. No further vacancy, antisite or third guest takes part, and nothing precipitates, though any of those may lie far lower. Spins are collinear, with no spin–orbit coupling. A relaxation volume is that by which the free crystal would swell, and a moment is that in the atom's own sphere. A guest's neighbours are the host's atoms up to 0.35 Å beyond its nearest. A lone guest's offset of under 0.1 Å from its site may only be left from a shaken start.", "lab_check": "Pairs of two substitutional guests narrowly missed one of our marks against measurements. For five first-neighbour pairs of In in Cu and Ag, measured by perturbed angular correlation (tabulated by Baumvol et al., Phys. Rev. B 22, 5115), r²SCAN's mean error is 0.032 eV, or 29% of their mean binding, where the mark was 30%. But its mean error in their differences is 78% of the mean difference, where the mark was 70%. The sign is right in those five, and in five of six others of In in Ag (measured by Sternik and Królas). The sixth, In–Mn, attracts in the lab, while r²SCAN finds next to no binding. No other host, and no non-metal guest, was checked.", "known_errors": "The cell's size is probably the largest error. Going from 108 to 256 atoms moved r²SCAN's binding energy of the closest pair by 0.004 eV (2%) for Al–Al in Cu and 0.005 (10%) for Cu–Cu in Al, but by 0.08 (48%) for Ti–O in Al, whose greatest fell by 0.06 (60%). So one of under about 0.1 eV may be the cell's, even where the methods agree. Relaxing at the coarser settings can leave 0.02 eV, which is 20% of a weak binding of 0.1 eV. In five cases, denser meshes moved r²SCAN's by up to 0.024 eV (at most 14% of a case's largest), and the other two methods', with the shared correction, by up to 0.04 (at most 42%). In two, a higher cutoff with harder datasets moved them by up to 0.008 eV (5%). Those tests moved a lone guest's relaxation volume by up to 1.3 Å³ (20%). A harder search with the same potential, from another seed, found no lower pair in 6 of 6 cases. All these tests were in Al or Cu, but for one of the self-consistent mesh in Mo. Halving the smearing moves a binding energy by 0.005 eV on average (5% of a weak one), and by up to 0.025. No second code has repeated these values.", "host's_volume_per_atom_Å³": {"r²SCAN": 11.39, "PBEsol": 11.31, "RPBE": 12.41}, "lone_guests_in_r²SCAN": {"In": {"site": "in place of Cu", "neighbours_Å": "12 Cu at 2.61", "off_its_site_Å": 0.0, "Bader_charge": 0.43, "relaxation_volume_Å³": 9.8, "principal_elastic_dipoles_eV": [10.0, 10.0, 10.0]}, "Pd": {"site": "in place of Cu", "neighbours_Å": "12 Cu at 2.57", "off_its_site_Å": 0.0, "Bader_charge": -0.41, "relaxation_volume_Å³": 4.3, "principal_elastic_dipoles_eV": [4.3, 4.3, 4.3]}}, "pairs": [{"distance_Å": 2.63, "binding_energy_eV": {"r²SCAN": 0.088, "PBEsol": 0.085, "RPBE": 0.101}, "of_which_the_corrections_eV": {"for_images": 0.019, "to_the_densest_mesh": -0.004}, "r²SCAN": {"their_sites'_distance_Å": 2.53, "shared_neighbours": 4, "host's_largest_move_Å": 0.11, "In": {"neighbours_Å": "1 Cu at 2.58, 4 Cu at 2.60, 2 Cu at 2.61, 4 Cu at 2.65", "off_its_site_Å": 0.04, "Bader_charge": 0.48}, "Pd": {"neighbours_Å": "1 Cu at 2.53, 4 Cu at 2.56, 2 Cu at 2.58, 4 Cu at 2.64", "off_its_site_Å": 0.06, "Bader_charge": -0.45}}}, {"distance_Å": 3.53, "binding_energy_eV": {"r²SCAN": 0.037, "PBEsol": 0.033, "RPBE": 0.038}, "of_which_the_corrections_eV": {"for_images": 0.014, "to_the_densest_mesh": -0.007}, "r²SCAN": {"their_sites'_distance_Å": 3.57, "shared_neighbours": 4, "host's_largest_move_Å": 0.12, "In": {"neighbours_Å": "4 Cu at 2.61, 8 Cu at 2.62", "off_its_site_Å": 0.02, "Bader_charge": 0.44}, "Pd": {"neighbours_Å": "12 Cu at 2.58", "off_its_site_Å": 0.02, "Bader_charge": -0.41}}}, {"distance_Å": 4.41, "binding_energy_eV": {"r²SCAN": 0.008, "PBEsol": 0.011, "RPBE": 0.021}, "of_which_the_corrections_eV": {"for_images": 0.018, "to_the_densest_mesh": -0.006}, "r²SCAN": {"their_sites'_distance_Å": 4.37, "shared_neighbours": 2, "change_in_relaxation_volume_Å³": 0.1, "host's_largest_move_Å": 0.09, "In": {"neighbours_Å": "2 Cu at 2.60, 7 Cu at 2.61, 3 Cu at 2.62", "off_its_site_Å": 0.01, "Bader_charge": 0.43}, "Pd": {"neighbours_Å": "5 Cu at 2.56, 2 Cu at 2.57, 5 Cu at 2.58", "off_its_site_Å": 0.02, "Bader_charge": -0.41}}}], "greatest_binding_energy_of_these_eV": {"r²SCAN": 0.088, "PBEsol": 0.085, "RPBE": 0.101}, "the_methods'_agreement": {"the_closest_form": "attracts in r²SCAN, PBEsol and RPBE", "each_method's_lowest_form": "attracts in r²SCAN, PBEsol and RPBE", "methods_that_prefer_another_form_than_r²SCAN's_by_over_0.02_eV": "none"}, "pairing_constant": {"about": "The number of pairs over the product of the lone guests' numbers, all three counted per host atom, in a dilute solution at equilibrium. It's summed over the listed forms that bind, each by its number of orientations, and has no vibrational or magnetic entropy, so it's good only to an order of magnitude at best. It's less sure where a lone guest rattles on its site, as F does in Cu, whose 24 orientations could as well count as one. The guests may not move fast enough to reach it.", "log10_at_100_°C": {"r²SCAN": 2.4, "PBEsol": 2.3, "RPBE": 2.5}, "log10_at_400_°C": {"r²SCAN": 2.0, "PBEsol": 2.0, "RPBE": 2.1}}, "atoms_near_r²SCAN's_lowest_pair_Å": "In 0.00 0.00 0.00; Pd 1.86 -1.86 0.00; Cu 3.65 -3.65 0.00; Cu 1.83 -3.65 1.83; Cu 1.83 -3.65 -1.83; Cu 3.65 -1.83 1.83; Cu 3.65 -1.83 -1.83; Cu 3.64 0.00 0.00; Cu 0.00 -3.64 0.00; Cu -1.83 1.83 0.00; Cu -1.83 -0.03 1.85; Cu 0.03 1.83 1.85; Cu -1.83 -0.03 -1.85; Cu 0.03 1.83 -1.85; Cu 1.88 1.82 0.00; Cu -1.82 -1.88 0.00; Cu 1.88 0.00 1.87; Cu 1.88 0.00 -1.87; Cu 0.00 -1.88 1.87; Cu 0.00 -1.88 -1.87", "run_times": ["a reference's energy against its size, by r²SCAN in VASP (1 atoms): 138 s on 32 vCPUs (AMD EPYC).", "a reference's energy against its size, by PBEsol in VASP (1 atoms): 50 s on 32 vCPUs (AMD EPYC).", "a reference's energy against its size, by RPBE in VASP (1 atoms): 55 s on 32 vCPUs (AMD EPYC).", "a relaxation by r²SCAN at the quick settings, in VASP, 6 runs (108 atoms): 539 to 3,281 s each on 32 vCPUs (AMD EPYC, Intel Xeon).", "the strained host, for its stiffness, by r²SCAN in VASP, 6 runs (1 atoms): 391 to 592 s each on 32 vCPUs (AMD EPYC).", "tests of the perfect cell for a distortion and a moment, by r²SCAN in VASP (108 atoms): 4,659 s on 32 vCPUs (AMD EPYC).", "a single point by r²SCAN at the final settings, and on a denser mesh with its density held, in VASP, 6 runs (108 atoms): 1,331 to 16,292 s each on 32 vCPUs (AMD EPYC, Intel Xeon).", "a search with the learned potential PET-MAD, 3 runs: 35 to 53 s each on 8 vCPUs (AMD EPYC, Intel Xeon).", "a single point by PBEsol at the final settings, in VASP, 6 runs (108 atoms): 366 to 3,232 s each on 32 vCPUs (AMD EPYC, Intel Xeon).", "a single point by RPBE at the final settings, in VASP, 6 runs (108 atoms): 384 to 2,581 s each on 32 vCPUs (AMD EPYC, Intel Xeon)."]}